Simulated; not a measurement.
{"title": "HCl splitting its H–Cl bond, from starts over Ge and O, on bare rutile GeO₂(110)", "sort": "an etchant's dissociation", "process": "chemical etching, by neutral molecules or atoms in a vacuum, with no ions, light or solvent", "equation": "the surface + HCl(g) → Cl (on 1 Ge) + H (on 1 O)", "notation": "A star marks an atom that is bound to the rest of the solid, a dot a dangling bond, and (g) one molecule or atom in the gas.", "surface": "bare rutile GeO₂(110).", "molecules": ["HCl, hydrogen chloride"], "series": [{"series": "A molecule parts over two of the surface's atoms (the proton's relay: none; the surface: bare rutile GeO₂(110); the atoms to which its halves are drawn: Ge and O)", "what_changes": "the etchant", "here": "HCl"}, {"series": "A molecule parts over two of the surface's atoms (the etchant: HCl; the proton's relay: none; the atoms to which its halves are drawn: a cation and O)", "what_changes": "the surface and its site", "here": "bare rutile GeO₂(110); Ge and O"}, {"series": "A molecule parts over two of the surface's atoms (the etchant: HCl; the proton's relay: none; the surface: bare rutile GeO₂(110); the atoms to which its halves are drawn: Ge and O; the earlier steps' gas: HCl)", "what_changes": "the number of earlier steps on that atom", "here": "0"}], "method": {"slab": "The slab was cut from the bulk crystal, with 4 trilayers, of which the lowest 2 are held. Its back is bare and relaxed. For this record DFT relaxed all but the 72 held atoms of the slab's 144 (Ge₄₈O₉₆), in a periodic cell of 10.62 by 10.62 Å at 72° (1.07 nm²) that is 27.5 Å high. The cell's sides and the held atoms' places were set beforehand, with our DFT code, another plane-wave PAW code.", "dft": "Plane-wave PAW DFT in VASP 6.6.1, with a cutoff of 500 eV, the Γ point alone, Gaussian smearing of 0.01 eV and a dipole correction. Each gas is one molecule in a box, at the same cutoff. The PAW datasets are VASP's Cl_h, Ge_d, H_GW and O_GW_new, whose projectors are applied in real space on slabs. Structures were converged on r²SCAN+rVV10's own forces, to 0.03 eV/Å unless a doubt says otherwise, by our optimiser, in which a learned potential only chooses the next point. Each energy is then a single point from a fresh start, with its total moment held at a whole number. Where a closed shell on a slab had orbitals that polarise easily, or a narrow gap, a start with opposed moments was tried too, and a triplet if that won, if the gap was narrow or, in r²SCAN+rVV10, if one atom had filled and empty levels close together. A molecule with a small gap was tried at other total moments. Other methods began from r²SCAN+rVV10's moments, and on a slab kept an open shell's total. The lowest state is given, and that search can miss a lower one. The values in HSE06-D3(BJ), rev-vdW-DF2 and RPBE are such single points on r²SCAN+rVV10's structures, and not those methods' own minima or saddles. RPBE has no dispersion term, so can put a state that dispersion binds, as it does a large adsorbed molecule, far too high. Short launches in RPBE start each run, seed its spins, and print the charges of r²SCAN+rVV10's orbitals, which they then hold still. Their energies and forces, of which VASP can warn, aren't used. HSE06's exact exchange is on VASP's coarser grid (PRECFOCK = Fast), which by an estimate puts about 1% of such cases off by 0.02 to 0.05 eV, or over 10% of a small value.", "search": "Paths were searched with the potential PET-MAD (PET-MAD-S 1.6, learned from r²SCAN without spin), with D3(BJ) added. From 2 choices of reacting atoms it relaxed 96 poses with the bonds half made, tried to climb from 2 of them to saddles, and drove the bonds from 10 other starts, and found 11 paths, repeats included. One of the lowest paths was then tried in DFT. A lower path, or another reaction altogether, may exist. Any barrier between the gas and the path's start wasn't searched for in DFT. Beside those counts, a second search from 22 new starts, with another learned potential, offered DFT no further path.", "zero_point_terms": "They are harmonic, from the vibrations of 11 atoms at and around the reacting bonds, with all the others held. DFT's are from central differences of 0.03 Å, which soften the turning of an X–H, so that a free H₂'s or HF's reads up to about 200i cm⁻¹. "}, "known_errors": ["This sort of step hasn't been checked against measurements. Where 17 saddles from the same search were set against experiments, mostly for small molecules on silicon and metals, r²SCAN+rVV10's energy from the gas was off by 0.38 eV on average (70% of their mean size), and too low in 16. These checks, and any counts of repeated searches, are from calculations in our DFT code, another code. The quickest 26 of 28 steps that were searched afresh in both codes had the same sort of outcome, though in one a search found only a part of the path. Their r²SCAN+rVV10 barriers and other energies differed by a mean 0.018 eV (under 2%), and by at most 0.05 eV but for two reaction energies (0.13 and 0.28 eV), whose searches probably found different products. The other 2 weren't compared.", "In a random 44 steps with a whole barrier, a harder search from another seed moved that by a mean 0.04 eV (3%), and lowered no highest saddle by over 0.05 eV, but in two it found only a barrier 0.3 or 0.5 eV (5 or 48%) higher. Of eight with a partial or stray path, it lowered one by 1.05 eV (75% of those barriers' mean). Of 11 with no barrier, it gave a saddle in one. ", "Energies are electronic ones, extrapolated to no smearing, with no zero-point, thermal or entropy terms and no spin–orbit coupling. They hold for this slab and coverage, and the slab's size wasn't varied for this case."], "doubts": ["Binding on this face changes with the number of layers. On the bare slab, split water is bound about 0.1 eV (7%) more weakly than with five or six."], "reacting_bonds": {"mechanism_searched": "The molecule's Cl is drawn towards Ge, but may end elsewhere. Its H is drawn towards O, but may end elsewhere.", "site_and_mechanism": "over two atoms that aren't bonded", "bonds_to_break": ["Cl145–H146"], "pairs_that_the_search_drew_together": ["Ge115–Cl145", "O139–H146"]}, "outcome": "No barrier was found along this path. DFT followed it downhill to the reacted state. It starts 0.30 eV below the reactants apart, with the gas's nearest atom 2.5 Å from one of the surface's.", "values": [{"quantity": "barrier from the path's start to its end", "definition": "No saddle was found, in r²SCAN+rVV10. The other methods didn't test that.", "eV": {"r²SCAN+rVV10": 0.0}}, {"quantity": "reaction energy", "definition": "The energy of the path's end less that of the reactants apart. It's negative where the step releases energy. The product is the minimum in which this path ends, and may not be the lowest.", "eV": {"r²SCAN+rVV10": -1.87, "HSE06-D3(BJ)": -1.84, "rev-vdW-DF2": -1.62, "RPBE": -0.93}, "agreement": "The slab's 3 methods with dispersion agree on the sign, and span 0.25 eV, or 13% of r²SCAN+rVV10's value. RPBE, without dispersion, has the same sign as r²SCAN+rVV10.", "zero_point_term_to_add_eV": {"r²SCAN+rVV10": 0.16}}], "notes": ["A separate search over sites and conformers found no product of this equation alone that lies more than 0.05 eV below this path's."], "states": {"about": "All of these are r²SCAN+rVV10's, unless a key names another method. An atom's number is its place in the cell, and a bonded neighbour is any atom within about 1.3 times the sum of the covalent radii, which at a saddle can be a mere contact. Energies count from the surface before the step, with any arriving gas far away. Stiff vibrations are the harmonic ones above 1300 cm⁻¹, of the atoms around the reacting bonds alone. A slab's gap and edges are those of the whole thin slab at its k-points, surface states and underside included, so they aren't the material's own. Where a molecule has no bound empty level, its LUMO is a state of its box. The dipole is the whole cell's, and is positive where its positive end is on top. Bader's charges are from VASP's smooth valence density, in basins that critic2 found, and in tests lay up to 0.23 e from those of our DFT code (about 6% of Si's, and 10% of H's). ", "in_order": [{"state": "the surface before the step", "is": "a minimum", "bonded_neighbours_Å": {"Ge115": "O103 1.80, O132 1.87, O127 1.87, O138 1.87, O133 1.87", "O139": "Ge121 1.79, Ge126 1.79"}, "bader_charges_e": {"Ge115": 2.5, "O139": -1.21}, "gap_eV": {"r²SCAN+rVV10": 2.26, "HSE06-D3(BJ)": 3.49}, "band_edges_from_the_vacuum_eV": {"r²SCAN+rVV10": {"highest_filled": -8.28, "lowest_empty": -6.02}, "HSE06-D3(BJ)": {"highest_filled": -9.17, "lowest_empty": -5.68}}, "dipole_e_Å": -0.01}, {"state": "the arriving gas", "is": "a molecule of HCl", "lengths_Å": {"Cl145–H146": 1.28}, "stiff_vibrations_per_cm": [2979], "bonded_neighbours_Å": {"Cl145": "H146 1.28", "H146": "Cl145 1.28"}, "bader_charges_e": {"Cl145": -0.3, "H146": 0.3}, "homo_lumo_gap_eV": {"r²SCAN+rVV10": 7.79, "HSE06-D3(BJ)": 8.3}}, {"state": "the path's start", "is": "no minimum, but the point from which DFT's free relaxation began, as the potential's search placed it", "energy_eV": -0.3, "lengths_Å": {"Cl145–H146": 1.28, "Ge115–Cl145": 4.18, "O139–H146": 2.5}}, {"state": "the path's end", "is": "a minimum", "energy_eV": -1.87, "lengths_Å": {"Cl145–H146": 2.21, "Ge115–Cl145": 2.23, "O139–H146": 0.99}, "stiff_vibrations_per_cm": [3381], "bonded_neighbours_Å": {"Ge115": "O127 1.88, O132 1.88, O138 1.91, O133 1.91, O103 2.01, Cl145 2.23", "O139": "H146 0.99, Ge121 1.93, Ge126 1.93", "Cl145": "Ge115 2.23", "H146": "O139 0.99"}, "bader_charges_e": {"Ge115": 2.44, "O139": -1.29, "Cl145": -0.56, "H146": 0.68, "sum over the atoms from the gas": 0.11}, "gap_eV": {"r²SCAN+rVV10": 2.31, "HSE06-D3(BJ)": 3.54}, "dipole_e_Å": 0.07}]}, "structures": {"about": "Positions in Å of the reacting groups and the atoms that hold them, with the vacuum along +z. The minima and saddles are r²SCAN+rVV10's. The slab is periodic in its plane, so two bonded atoms may be printed a cell apart.", "the path's start": "O103 8.80 2.52 14.68; Ge115 8.80 2.52 16.49; Ge121 11.78 0.84 16.87; Ge126 9.46 -0.84 16.87; O127 9.29 4.29 16.78; O132 6.96 2.61 16.78; O133 10.64 2.42 16.77; O138 8.31 0.74 16.77; O139 10.62 -0.01 17.95; Cl145 9.38 1.87 20.58; H146 10.09 0.86 20.23", "the path's end": "O103 8.79 2.53 14.76; Ge115 8.80 2.52 16.76; Ge121 11.83 0.89 16.74; Ge126 9.39 -0.88 16.74; O127 9.32 4.33 16.71; O132 6.91 2.59 16.71; O133 10.70 2.41 16.65; O138 8.30 0.68 16.65; O139 10.61 0.01 17.94; Cl145 8.90 2.38 18.99; H146 10.17 0.62 18.58"}, "run_times": ["search for the step's paths with the learned potential PET-MAD and D3(BJ) (146 atoms): 1,525 s on 16 vCPUs (AMD EPYC).", "starts for a second search with the learned potential PET-MAD and D3(BJ) (146 atoms): 299 s on 8 vCPUs (AMD EPYC).", "searches for saddles and their ends with a learned potential, and not DFT (146 atoms): 16 s on one shared H100.", "r²SCAN+rVV10 relaxation in VASP, with the learned potential PET-MAD choosing the steps, 4 runs (144 to 146 atoms): 778 to 3,157 s each on 32 vCPUs (AMD EPYC).", "r²SCAN+rVV10 single point in VASP, after a rough start in RPBE, 5 runs (144 to 146 atoms): 557 to 697 s each on 32 vCPUs (AMD EPYC).", "r²SCAN+rVV10 relaxation of a molecule in VASP, with the learned potential PET-MAD choosing the steps (2 atoms): 57 s on 8 vCPUs (AMD EPYC).", "r²SCAN+rVV10 single point of a molecule in VASP, after a rough start in RPBE (2 atoms): 91 s on 8 vCPUs (AMD EPYC).", "r²SCAN+rVV10 search for saddles and their ends in VASP, with the learned potential PET-MAD choosing the steps (146 atoms): 3,838 s on 32 vCPUs (AMD EPYC).", "search for the lowest product with the learned potential PET-MAD and D3(BJ) (146 atoms): 363 s on 16 vCPUs (AMD EPYC).", "rev-vdW-DF2 single point of a molecule in VASP, after a rough start in RPBE (2 atoms): 48 s on 8 vCPUs (AMD EPYC).", "RPBE single point of a molecule in VASP, after a rough start in RPBE (2 atoms): 26 s on 8 vCPUs (AMD EPYC).", "HSE06-D3(BJ) single point of a molecule in VASP, after a rough start in RPBE (2 atoms): 37 s on 8 vCPUs (AMD EPYC).", "rev-vdW-DF2 single point in VASP, after a rough start in RPBE, 2 runs (144 to 146 atoms): 678 to 878 s each on 16 vCPUs (AMD EPYC, Intel Xeon).", "RPBE single point in VASP, after a rough start in RPBE, 2 runs (144 to 146 atoms): 700 to 711 s each on 16 vCPUs (AMD EPYC, Intel Xeon).", "HSE06-D3(BJ) single point in VASP, after a rough start in RPBE, 2 runs (144 to 146 atoms): 1,445 to 1,505 s each on 32 vCPUs (AMD EPYC).", "r²SCAN+rVV10 force constants by finite differences in VASP, 2 runs (144 to 146 atoms): 12,898 to 13,425 s each on 32 vCPUs (AMD EPYC, Intel Xeon).", "r²SCAN+rVV10 force constants by finite differences in VASP (2 atoms): 359 s on 8 vCPUs (AMD EPYC)."]}